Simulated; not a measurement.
{"formula": "K3Au3Bi2", "space_group": "R-3m", "property": "band gap under pressure", "method": {"name": "r²SCAN+rVV10, from cells of slightly less and more volume with the shape and atoms relaxed, at 0 K", "program": "dft", "known_error": "In our tests of r²SCAN on nine mostly stiff crystals without moments, the gap's dE/d ln V was on average 1.0 eV from the measured one and its dE/dP 7 meV per GPa, though a soft crystal's error per GPa can be many times that."}, "notes": ["The remaining notes are on the crystal's structure and ground state.", "The ground state's two gaps alone don't show whether spin–orbit coupling has inverted the bands.", "Without spin–orbit coupling, the gap in r²SCAN+rVV10 of a compound of Pb, Bi or Po can be far wider than the real one, as it is in PbTe and Bi₂Te₃.", "With spin–orbit coupling a gap in r²SCAN+rVV10 is usually too narrow, unless the bands are inverted, so it needn't be nearer the real one than the gap without."], "caution": "Some of these results are doubtful; see the notes after them.", "values": {"gap_slope_with_pressure_meV_per_GPa": -176, "gap_slope_with_log_volume_eV": 4.27, "least_direct_gap_slope_with_log_volume_eV": 4.27, "hydrostatic_bulk_modulus_GPa": 24.3}, "structure": {"cell": {"a": 6.153, "c": 21.991}, "sites": [["K", "3a", 0, 0, 0], ["K", "6c", 0, 0, 0.4231], ["Au", "9d", 0.5, 0, 0.5], ["Bi", "6c", 0, 0, 0.2637]], "relaxed_in": "r²SCAN+rVV10", "starting_structure": "a calculated one, made by putting other elements into a structure from the Materials Project or the Crystallography Open Database and relaxing it with the learned potential PET-OMat"}, "ground_state": {"method": "r²SCAN+rVV10", "program": "dft", "energy_above_hull_meV_per_atom": 0, "band_gap_eV": 0.95, "band_gap_with_spin_orbit_eV": 0.52, "magnetic_order": "none"}, "notes_on_the_results": {"notes": ["With 2% less and more volume (steps of 0.02 in ln V), and the shape and atoms relaxed, the pressure changes by +0.51 and −0.46 GPa, which is a bulk modulus of 24.3 GPa. Each 1% of volume changes a by 0.36% and c by 0.27%.", "The r²SCAN+rVV10 gap changes by −86 meV when squeezed and by +85 meV when stretched, so dE/d ln V is 4.27 eV and dE/dP is −176.2 meV per GPa.", "The gap stays direct, so the least direct gap has nearly the same slope.", "Spin–orbit coupling may invert the bands, and these values, which leave it out, could then be far off."]}, "run_times": {"this_property": ["r²SCAN+rVV10 relaxation in a fixed cell, 5 runs (8 atoms, 196 k-points): from 6 s (1 step) to 15 s (4 steps) on 16 vCPUs (Intel Xeon), summing to 49 s.", "r²SCAN+rVV10 single point with band energies, 3 runs (8 atoms, bands at 26 k-points): from 11 s (49 k-points) to 12 s (108 k-points) on 4 vCPUs (Intel Xeon), summing to 35 s.", "Together these used 15 vCPU-minutes."]}}